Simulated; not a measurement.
{"material": "amorphous SiO₂/largely crystalline HfO₂ with an oxide layer of Y", "family": "dipole layers between amorphous silica and largely crystalline hafnia", "design": {"dopant": "Y", "codopant": null, "share": 50}, "added_cations_1e14_per_cm2": {"Y": 7.26}, "method": "Learned potentials made this structure. NEP89 quenched the two films, and PET-MAD relaxed them, and then, with every mass set to 25 u, melted the middle of the stack at 5000 K, held it at 3200 K for 4.5 ps, cooled it to 1400 K in 9 ps and then to 100 K, and relaxed it. r²SCAN at 500 eV (PAW, Γ point, dipole correction) then relaxed it for up to 12 steps, towards 0.12 eV/Å. Atoms tagged 0 stayed where the potentials put them, and those tagged 2 moved as one body. The undoped stacks' and crystalline oxides' values were calculated beforehand in the DFT code, with the same PAW files. A threshold shift is the vacuum step of a blank, which is the same stack with a layer of HfO₂, less this stack's.", "check_against_measurements": "This method missed its check: for six elements, differences between mean shifts were 0.32 V off, where 0.25 was allowed and predicting no change gives 0.44. That supports a large change's direction, and not its size. The other quantities are unchecked. Measured with Y alone, in other stacks: −0.14 V for 0.1 nm of its oxide, and −0.22 V for 0.7 nm (Zheng et al., IEEE Transactions on Electron Devices, 2022).", "limits": "There is no silicon channel, gate metal or fixed charge, and the layer was put at the interface by hand. The potentials have no explicit long-range electrostatics. PET-MAD's energies favour large dipoles more than r²SCAN's do, so it probably exaggerates differences between layers. The slab's free faces can set its gap. The melt's height is fixed by an assumed volume for each oxide, which the added thickness mostly repeats.", "note": "This is one small glass. Its step scatters from glass to glass by 0.6 to 1.2 V, depending on the layer, so only the mean of many is a prediction. A state's shares are as the DFT code divides it among the atoms, and another division would give other shares.", "zero_of_the_shifts": "The blank only adds HfO₂ to HfO₂, which should shift nothing, yet its vacuum step lies 0.26 ± 0.05 V from that of the stack with no layer, for an unknown cause. So the zero of these shifts is unsure by about that much, and those from the blank were mostly more negative than the measured ones.", "threshold_shift_of_all_cells_V": {"mean": -0.468, "standard_error": 0.07, "cells": 128, "mean_from_the_stack_with_no_layer": -0.203}, "r2SCAN": {"vacuum_step_hafnia_less_silica_eV": -0.907, "slab_gap_eV": 4.243, "highest_filled_state_shares": {"O": 0.96, "Si": 0.0, "Hf": 0.04, "Y": 0.0}, "lowest_empty_state_shares": {"O": 0.41, "Si": 0.0, "Hf": 0.42, "Y": 0.17}, "threshold_shift_V": -0.733, "largest_force_left_eV_per_angstrom": 0.085, "dopants": {"Y": {"effective_coordination_number": 5.34, "oxygen_bond_angstrom": 2.27, "share_of_its_oxygens_on_Si": 0.46, "share_of_its_oxygens_on_Hf": 0.6}}, "Si_O_Si_bridges": 40, "oxygens_on_one_Si": 16, "O_O_bonds": 0}, "HSE06_on_that_structure": {"vacuum_step_hafnia_less_silica_eV": -1.016, "slab_gap_eV": 5.313}, "structure_from_the_learned_potentials": {"cell_angstrom": [10.5, 10.5, 29.0], "elements": "O O Si O Si O Si O O O O Si O Si O O Si O O O O O O Si O O O O Si O O O Si Si Si O O Si O O Si O Si O O Si Si O O Si O Si Si O Si Si O O O O O O O O O O O Si O O Si Si O O Hf Hf O O O Hf Hf O O O O Hf Hf O Hf O Hf Hf O O O O O O O Hf Hf O O O O O O O O O Hf Hf O O O Hf Hf O O Hf O Hf O O O O Hf O Hf Hf O Hf Hf O O O O O Hf O Hf O O O O O O Y O O O O O Y Y Y Y Y Y O O O O Y", "tags": "00001100111011010101000000110000100001011011001110101111010001100100101011122122111212212221211121221111211112211212122221222111222112221212122111111111111111111111", "positions_angstrom": [[2.664, 7.051, 7.366], [5.564, 3.476, 7.837], [6.219, 0.589, 6.867], [2.446, 10.055, 8.777], [5.177, 3.935, 14.435], [6.121, 1.599, 10.748], [6.163, 3.412, 6.337], [1.375, 8.033, 5.333], [8.507, 0.95, 10.352], [6.686, 7.0, 9.935], [8.345, 6.292, 12.503], [8.824, 4.387, 7.155], [4.894, 8.369, 11.617], [2.509, 5.816, 14.653], [7.292, 1.156, 7.979], [6.478, 4.826, 14.803], [5.41, 6.345, 5.843], [4.232, 7.381, 9.538], [6.736, 7.254, 5.534], [0.16, 7.417, 11.889], [0.376, 8.959, 7.585], [8.032, 5.595, 7.835], [9.531, 3.603, 8.395], [0.558, 3.048, 8.417], [3.46, 4.846, 8.416], [6.916, 9.828, 6.133], [2.51, 6.723, 16.029], [5.884, 5.067, 17.984], [0.179, 8.973, 5.986], [4.008, 6.889, 5.149], [3.392, 2.081, 8.438], [5.607, 4.732, 5.52], [1.08, 3.987, 11.363], [7.649, 8.38, 6.325], [3.836, 6.4, 8.293], [9.908, 4.815, 6.014], [5.872, 1.86, 5.87], [0.325, 9.035, 11.634], [5.21, 6.528, 7.442], [1.648, 7.664, 9.645], [8.371, 9.782, 13.56], [7.77, 8.082, 7.935], [5.6, 8.163, 10.183], [9.192, 6.697, 9.908], [9.162, 8.438, 5.687], [3.307, 0.58, 7.815], [7.943, 6.81, 8.909], [7.192, 8.79, 13.142], [10.125, 4.752, 11.408], [0.934, 4.253, 5.909], [0.884, 2.806, 12.537], [4.21, 3.451, 8.701], [7.106, 0.736, 9.643], [9.652, 9.84, 12.474], [1.178, 9.027, 8.986], [4.931, 2.552, 11.5], [0.987, 2.714, 5.287], [4.534, 3.544, 10.298], [1.383, 4.032, 7.438], [1.86, 5.415, 5.276], [4.829, 0.07, 7.563], [1.056, 3.072, 9.96], [0.145, 9.627, 10.13], [2.594, 0.757, 6.36], [7.766, 3.491, 6.355], [8.952, 9.318, 14.988], [0.278, 0.039, 5.48], [2.464, 6.873, 5.746], [6.306, 9.696, 9.897], [0.528, 1.597, 7.669], [9.523, 6.272, 11.458], [1.073, 1.298, 6.139], [3.705, 6.671, 18.485], [0.244, 8.39, 17.099], [0.957, 4.387, 18.565], [2.464, 8.687, 23.43], [0.993, 8.69, 22.036], [5.3, 3.374, 20.244], [8.964, 8.698, 21.829], [2.466, 1.685, 23.429], [2.179, 7.807, 17.915], [9.563, 4.917, 17.889], [7.742, 0.162, 19.748], [1.318, 10.438, 23.851], [9.189, 3.464, 15.358], [2.465, 5.183, 23.427], [10.381, 3.436, 22.314], [6.07, 8.961, 18.204], [7.718, 5.189, 23.414], [3.763, 6.936, 23.8], [5.128, 6.938, 22.324], [6.302, 1.753, 19.591], [3.762, 10.436, 23.805], [5.654, 6.988, 20.225], [0.072, 1.132, 14.358], [1.812, 9.658, 15.136], [8.964, 1.688, 21.832], [2.79, 1.132, 17.944], [0.996, 5.186, 22.031], [5.126, 10.437, 22.327], [4.651, 5.205, 19.492], [5.035, 2.889, 15.668], [5.133, 10.494, 20.182], [2.64, 9.381, 19.138], [3.71, 8.691, 21.844], [2.459, 2.158, 15.158], [0.905, 6.44, 18.79], [7.869, 2.63, 18.683], [1.342, 3.572, 16.826], [6.24, 8.688, 22.031], [5.129, 3.436, 22.324], [0.549, 3.177, 14.94], [0.332, 2.865, 19.744], [6.242, 1.686, 22.037], [3.795, 4.818, 14.558], [10.383, 6.938, 22.313], [6.976, 8.678, 19.955], [9.015, 6.941, 23.782], [6.572, 10.435, 23.849], [7.717, 8.689, 23.416], [8.968, 5.189, 21.829], [3.536, 8.494, 14.881], [1.318, 3.438, 23.851], [9.013, 10.44, 23.792], [3.714, 1.684, 21.843], [8.442, 7.628, 19.23], [0.042, 10.172, 15.88], [2.808, 7.049, 13.607], [7.72, 1.686, 23.42], [10.38, 10.44, 22.317], [3.762, 3.433, 23.8], [4.35, 10.162, 18.28], [9.382, 1.308, 19.2], [6.242, 5.189, 22.03], [6.573, 3.441, 23.845], [1.32, 6.935, 23.845], [3.807, 8.821, 16.869], [9.013, 3.439, 23.785], [9.466, 6.931, 17.761], [3.714, 5.183, 21.844], [3.364, 2.699, 16.872], [0.996, 1.688, 22.035], [6.574, 6.939, 23.844], [0.142, 0.101, 20.217], [5.346, 7.558, 15.063], [3.928, 1.396, 11.986], [5.38, 3.345, 12.872], [2.725, 7.191, 11.399], [7.922, 6.595, 16.463], [7.719, 0.758, 13.302], [3.058, 4.011, 18.65], [1.156, 5.014, 14.393], [2.254, 5.049, 11.448], [9.381, 1.638, 12.178], [2.07, 0.975, 20.016], [5.647, 10.287, 12.435], [2.329, 0.75, 13.483], [5.559, 7.114, 17.157], [7.29, 6.812, 14.266], [10.033, 0.808, 17.433], [4.207, 10.097, 13.975], [1.792, 9.392, 12.178], [5.254, 1.484, 17.955], [7.72, 4.136, 16.794]]}, "structure_after_r2SCAN": {"cell_angstrom": [10.5, 10.5, 29.0], "elements": "O O Si O Si O Si O O O O Si O Si O O Si O O O O O O Si O O O O Si O O O Si Si Si O O Si O O Si O Si O O Si Si O O Si O Si Si O Si Si O O O O O O O O O O O Si O O Si Si O O Hf Hf O O O Hf Hf O O O O Hf Hf O Hf O Hf Hf O O O O O O O Hf Hf O O O O O O O O O Hf Hf O O O Hf Hf O O Hf O Hf O O O O Hf O Hf Hf O Hf Hf O O O O O Hf O Hf O O O O O O Y O O O O O Y Y Y Y Y Y O O O O Y", "tags": "00001100111011010101000000110000100001011011001110101111010001100100101011122122111212212221211121221111211112211212122221222111222112221212122111111111111111111111", "positions_angstrom": [[2.664, 7.051, 7.366], [5.564, 3.476, 7.837], [6.219, 0.589, 6.867], [2.446, 10.055, 8.777], [5.348, 3.8, 14.333], [6.189, 1.592, 10.665], [6.163, 3.412, 6.337], [1.375, 8.033, 5.333], [8.561, 0.933, 10.399], [6.716, 6.969, 9.928], [8.329, 6.055, 12.292], [8.824, 4.387, 7.155], [4.958, 8.344, 11.606], [2.667, 5.652, 14.564], [7.292, 1.156, 7.979], [6.645, 4.694, 14.665], [5.41, 6.345, 5.843], [4.266, 7.395, 9.516], [6.736, 7.254, 5.534], [0.141, 7.334, 11.871], [0.376, 8.959, 7.585], [8.032, 5.595, 7.835], [9.531, 3.603, 8.395], [0.558, 3.048, 8.417], [3.46, 4.846, 8.416], [6.916, 9.828, 6.133], [2.631, 6.579, 15.903], [6.106, 4.768, 17.705], [0.179, 8.973, 5.986], [4.008, 6.889, 5.149], [3.392, 2.081, 8.438], [5.607, 4.732, 5.52], [1.166, 3.924, 11.305], [7.649, 8.38, 6.325], [3.836, 6.4, 8.293], [9.908, 4.815, 6.014], [5.872, 1.86, 5.87], [0.366, 8.938, 11.58], [5.21, 6.528, 7.442], [1.671, 7.628, 9.614], [8.495, 9.649, 13.518], [7.77, 8.082, 7.935], [5.648, 8.149, 10.172], [9.259, 6.703, 9.82], [9.162, 8.438, 5.687], [3.307, 0.58, 7.815], [7.961, 6.808, 8.894], [7.35, 8.666, 13.006], [10.234, 4.704, 11.27], [0.934, 4.253, 5.909], [0.953, 2.756, 12.482], [4.21, 3.451, 8.701], [7.19, 0.72, 9.63], [9.743, 9.787, 12.427], [1.201, 9.0, 8.967], [4.99, 2.48, 11.417], [0.987, 2.714, 5.287], [4.552, 3.523, 10.283], [1.383, 4.032, 7.438], [1.86, 5.415, 5.276], [4.829, 0.07, 7.563], [1.126, 3.007, 9.919], [0.162, 9.572, 10.103], [2.594, 0.757, 6.36], [7.766, 3.491, 6.355], [9.108, 9.126, 14.91], [0.278, 0.039, 5.48], [2.464, 6.873, 5.746], [6.376, 9.674, 9.894], [0.528, 1.597, 7.669], [9.57, 6.181, 11.339], [1.073, 1.298, 6.139], [3.912, 6.392, 18.276], [0.481, 8.202, 16.944], [1.195, 4.187, 18.376], [2.827, 8.4, 23.105], [1.356, 8.403, 21.711], [5.606, 3.09, 19.932], [9.327, 8.411, 21.504], [2.829, 1.398, 23.104], [2.418, 7.606, 17.777], [9.85, 4.663, 17.573], [8.081, -0.104, 19.45], [1.681, 10.151, 23.525], [9.329, 3.228, 14.941], [2.828, 4.896, 23.102], [10.744, 3.149, 21.989], [6.368, 8.694, 17.893], [8.081, 4.901, 23.089], [4.126, 6.649, 23.475], [5.491, 6.65, 21.999], [6.627, 1.49, 19.287], [4.124, 10.149, 23.48], [5.955, 6.708, 19.891], [0.275, 0.948, 14.231], [2.02, 9.469, 14.989], [9.328, 1.4, 21.507], [3.115, 0.908, 17.633], [1.359, 4.899, 21.706], [5.488, 10.15, 22.002], [4.909, 4.926, 19.245], [5.291, 2.67, 15.485], [5.512, 10.201, 19.876], [2.968, 9.21, 18.927], [4.073, 8.404, 21.519], [2.674, 2.018, 14.915], [1.13, 6.221, 18.619], [8.173, 2.388, 18.399], [1.576, 3.385, 16.628], [6.603, 8.401, 21.706], [5.492, 3.149, 21.998], [0.754, 3.012, 14.764], [0.572, 2.694, 19.587], [6.605, 1.398, 21.712], [3.947, 4.632, 14.609], [10.746, 6.65, 21.988], [7.267, 8.437, 19.641], [9.378, 6.653, 23.457], [6.935, 10.148, 23.524], [8.08, 8.402, 23.09], [9.331, 4.902, 21.504], [3.75, 8.32, 14.715], [1.681, 3.15, 23.526], [9.376, 10.153, 23.467], [4.077, 1.397, 21.518], [8.71, 7.333, 18.98], [0.264, 9.952, 15.737], [3.029, 6.837, 13.493], [8.082, 1.399, 23.095], [10.743, 10.153, 21.992], [4.125, 3.146, 23.474], [4.67, 9.926, 18.006], [9.684, 1.097, 19.009], [6.605, 4.901, 21.704], [6.936, 3.154, 23.52], [1.683, 6.648, 23.52], [4.043, 8.554, 16.684], [9.376, 3.152, 23.46], [9.725, 6.686, 17.507], [4.077, 4.896, 21.518], [3.586, 2.526, 16.624], [1.359, 1.401, 21.71], [6.937, 6.652, 23.518], [0.493, -0.143, 19.906], [5.538, 7.364, 14.867], [4.028, 1.288, 11.886], [5.473, 3.266, 12.766], [2.787, 7.109, 11.341], [8.163, 6.362, 16.25], [7.815, 0.625, 13.37], [3.284, 3.733, 18.457], [1.306, 4.885, 14.267], [2.355, 4.963, 11.388], [9.422, 1.64, 12.287], [2.394, 0.795, 19.698], [5.815, 10.24, 12.39], [2.474, 0.553, 13.344], [5.776, 6.829, 16.942], [7.476, 6.68, 14.106], [10.393, 0.673, 17.24], [4.383, 9.985, 13.897], [1.866, 9.212, 12.091], [5.603, 1.196, 17.668], [7.962, 3.902, 16.528]]}, "run_times": ["melt and quench of 2 cells with the learned potential PET-MAD, 64 runs (164 atoms): 2,638 to 8,267 s each on 4 vCPUs (AMD EPYC, Intel Xeon).", "r²SCAN relaxation, 128 runs (164 atoms): 107 to 719 s each on 16 vCPUs (AMD EPYC, Intel Xeon).", "HSE06 single point, 4 runs (164 atoms): 399 to 619 s each on 16 vCPUs (AMD EPYC, Intel Xeon)."]}